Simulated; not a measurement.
{"formula": "ScMg4Pd15", "space_group": "P4/mmm", "property": "Bader charges", "method": {"name": "r²SCAN, with Bader's analysis of the density", "program": "our DFT code", "known_error": "In our tests on over 100 crystals, our DFT code's and VASP's mean charges of an element differed by 0.01 e in the median, and by about 0.3 e at most, in perchlorates, where our DFT code's match a calculation with all the electrons."}, "notes": ["A Bader charge is not an oxidation state: in a salt it's usually smaller, and in an alloy it also counts how the atoms share the space.", "Our own script averages the atoms' charges, and gives any maximum of the density on a bond between two like atoms of a non-metal or metalloid to those atoms.", "Electrons between the atoms, as in an electride, count as an atom's unless the density has a maximum there."], "structure": {"cell": {"a": 3.949, "c": 19.638}, "sites": [["Sc", "1a", 0, 0, 0], ["Mg", "2g", 0, 0, 0.202], ["Mg", "2g", 0, 0, 0.4003], ["Pd", "1c", 0.5, 0.5, 0], ["Pd", "2e", 0, 0.5, 0.5], ["Pd", "2h", 0.5, 0.5, 0.2014], ["Pd", "2h", 0.5, 0.5, 0.401], ["Pd", "4i", 0, 0.5, 0.1015], ["Pd", "4i", 0, 0.5, 0.3012]], "relaxed_in": "r²SCAN", "starting_structure": "a calculated one from the Alexandria database"}, "values": {"mean_charges_e": {"Sc": 1.67, "Mg": 1.62, "Pd": -0.54}, "mean_basin_volumes_Å3": {"Sc": 9.8, "Mg": 5.4, "Pd": 18.3}}, "ground_state": {"method": "r²SCAN", "program": "our DFT code", "energy_above_hull_meV_per_atom": 8, "magnetic_order": "none"}, "run_times": {"this_property": ["Our DFT code, r²SCAN single point with Bader charges (20 atoms, 864 k-points): 20 s on 16 vCPUs (AMD EPYC)."]}}